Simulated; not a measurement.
{"formula": "Tl3CuNb2Se12", "space_group": "P2_1/c", "property": "a calculation that gave no result", "of": "the gap and the moments in HISS, a hybrid with two range separations", "method": {"name": "a middle-range hybrid, starting from the crystal as relaxed in r²SCAN+rVV10", "program": "dft", "in_general": "HISS has exact exchange only at middle range (Lucero et al., 2012). Spin–orbit coupling and zero-point motion are left out. Allowing for those, in our tests it usually beat HSE06 in main-group semiconductors above 1.5 eV (tetrahedral ones mostly within 0.3), copper and silver halides, and wide-gap ionic crystals, though there it stays too narrow. Narrower gaps were too wide, and transition-metal oxides' by up to 3 eV. The DFT code gives the levels and the moments, and our own scripts find the band edges among them."}, "notes": ["Its times may leave out other runs that it had begun."], "structure": {"cell": {"a": 9.583, "b": 13.257, "c": 16.919, "beta": 117.73}, "sites": [["Tl", "4e", 0.1108, 0.0908, 0.2341], ["Tl", "4e", 0.2436, 0.5778, 0.9962], ["Tl", "4e", 0.3287, 0.1175, 0.8513], ["Cu", "4e", 0.1073, 0.188, 0.4279], ["Nb", "4e", 0.216, 0.7251, 0.2212], ["Nb", "4e", 0.4083, 0.2235, 0.5839], ["Se", "4e", 0.0032, 0.6407, 0.6309], ["Se", "4e", 0.0007, 0.1116, 0.0167], ["Se", "4e", 0.0615, 0.7059, 0.7992], ["Se", "4e", 0.0824, 0.564, 0.1585], ["Se", "4e", 0.1276, 0.2285, 0.573], ["Se", "4e", 0.3325, 0.7209, 0.6189], ["Se", "4e", 0.3512, 0.6587, 0.3947], ["Se", "4e", 0.3626, 0.6019, 0.8239], ["Se", "4e", 0.3606, 0.158, 0.4379], ["Se", "4e", 0.394, 0.0834, 0.0632], ["Se", "4e", 0.3895, 0.0662, 0.6698], ["Se", "4e", 0.4964, 0.6784, 0.2456]], "relaxed_in": "r²SCAN+rVV10", "starting_structure": "a measured one from the Crystallography Open Database"}, "notes_on_the_results": {"notes": ["The run of HISS didn't finish."]}, "run_times": {"this_calculation": ["HISS single point with band energies, unfinished (72 atoms, 2 k-points, bands at 3 k-points): 15 h on 32 vCPUs (Intel Xeon)."]}}